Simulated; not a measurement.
{"series": "Defects on Si's site in ordered SiGe, at a charge of −1, as scatterers of heat", "what_changes": "the guest", "about": "These values are gathered from the members' own records, and the series may have further members that aren't given here. A pair of members is compared in the methods that have both. The methods disagree on it if two put it in opposite orders, each by more than any stated margin, and it's otherwise too close to tell if one is within that margin. Signs are counted likewise. A percentage is null where the mean size is within the margin. Agreement between methods doesn't show that they're right.", "quantities": [{"quantity": "the thermal resistivity that 1e20 defects per cm³ add at 300 K, in m K/kW", "methods_and_checks": ["Each value is from VASP's force constants in that method, our T-matrix for one defect, and phono3py's Boltzmann equation, with our own sum over the three lowest branches. HSE06 and PBEsol take part of their force constants from r²SCAN, so the three aren't independent. Scattering by free carriers is left out, and for dopants that give them the measured added resistivity is typically four times r²SCAN's. For other impurities r²SCAN's is typically off by a factor of 1.6, either way. Both missed our pass mark of 1.5. Defects nearly always lower the conductivity, so the tally of signs says little here."], "members": [{"member": "B", "r²SCAN": 1.97, "HSE06": 2.0, "PBEsol": 2.4}, {"member": "Al", "r²SCAN": 2.38, "HSE06": 2.49, "PBEsol": 3.1}, {"member": "V", "r²SCAN": 11.1, "HSE06": 11.0, "PBEsol": 12.9}, {"member": "Fe", "r²SCAN": 9.45, "HSE06": 10.8, "PBEsol": 12.4}, {"member": "Ga", "r²SCAN": 5.75, "HSE06": 5.65, "PBEsol": 6.24}, {"member": "Nb", "r²SCAN": 14.8, "HSE06": 14.5, "PBEsol": 16.7}, {"member": "In", "r²SCAN": 12.5, "HSE06": 11.7, "PBEsol": 12.9}, {"member": "Er", "note": "It's rough in r²SCAN, for a reason that its own record gives. In r²SCAN the guest has moved 0.8 Å off the site of the Si that it replaces, so it isn't a plain substitution.", "r²SCAN": 31.1}, {"member": "W", "note": "It's rough in r²SCAN and HSE06, for a reason that its own record gives.", "r²SCAN": 20.2, "HSE06": 18.9}, {"member": "Re", "r²SCAN": 16.5, "HSE06": 15.6, "PBEsol": 17.3}, {"member": "Au", "note": "It's rough in r²SCAN and HSE06, for a reason that its own record gives.", "r²SCAN": 25.8, "HSE06": 24.5}], "agreement": {"all methods": {"on_each_member's_sign": {"agree": 10, "disagree": 0}, "on_each_pair's_order": {"agree": 44, "disagree": 0, "too_close_to_tell": 1}}, "HSE06 against r²SCAN": {"on_each_member's_sign": {"agree": 10, "disagree": 0}, "on_each_pair's_order": {"agree": 45, "disagree": 0}, "mean_difference": -0.331, "mean_absolute_difference_as_percent_of_the_mean_size": 5.2, "mean_absolute_difference_in_changes_between_members_as_percent_of_their_mean_size": 9.9}, "PBEsol against r²SCAN": {"on_each_member's_sign": {"agree": 8, "disagree": 0}, "on_each_pair's_order": {"agree": 27, "disagree": 0, "too_close_to_tell": 1}, "mean_difference": 1.19, "mean_absolute_difference_as_percent_of_the_mean_size": 12.7, "mean_absolute_difference_in_changes_between_members_as_percent_of_their_mean_size": 15.7}}}, {"quantity": "the fall in the conductivity, as a mean over directions, at 300 K with 1e20 defects per cm³, in per cent", "methods_and_checks": ["Each value is from VASP's force constants in that method, our T-matrix for one defect, and phono3py's Boltzmann equation, with our own sum over the three lowest branches. HSE06 and PBEsol take part of their force constants from r²SCAN, so the three aren't independent. Scattering by free carriers is left out, and for dopants that give them the measured added resistivity is typically four times r²SCAN's. For other impurities r²SCAN's is typically off by a factor of 1.6, either way. Both missed our pass mark of 1.5. Defects nearly always lower the conductivity, so the tally of signs says little here."], "members": [{"member": "B", "r²SCAN": 20.1, "HSE06": 21.0, "PBEsol": 20.5}, {"member": "Al", "r²SCAN": 23.4, "HSE06": 24.9, "PBEsol": 25.0}, {"member": "V", "r²SCAN": 58.6, "HSE06": 59.5, "PBEsol": 58.1}, {"member": "Fe", "r²SCAN": 54.7, "HSE06": 59.1, "PBEsol": 57.0}, {"member": "Ga", "r²SCAN": 42.4, "HSE06": 43.0, "PBEsol": 40.1}, {"member": "Nb", "r²SCAN": 65.5, "HSE06": 65.9, "PBEsol": 64.2}, {"member": "In", "r²SCAN": 61.5, "HSE06": 60.9, "PBEsol": 58.1}, {"member": "Er", "note": "It's rough in r²SCAN, for a reason that its own record gives. In r²SCAN the guest has moved 0.8 Å off the site of the Si that it replaces, so it isn't a plain substitution.", "r²SCAN": 79.9}, {"member": "W", "note": "It's rough in r²SCAN and HSE06, for a reason that its own record gives.", "r²SCAN": 72.1, "HSE06": 71.6}, {"member": "Re", "r²SCAN": 67.8, "HSE06": 67.5, "PBEsol": 65.1}, {"member": "Au", "note": "It's rough in r²SCAN and HSE06, for a reason that its own record gives.", "r²SCAN": 76.7, "HSE06": 76.6}], "agreement": {"margin": 1.0, "all methods": {"on_each_member's_sign": {"agree": 10, "disagree": 0}, "on_each_pair's_order": {"agree": 42, "disagree": 0, "too_close_to_tell": 3}}, "HSE06 against r²SCAN": {"on_each_member's_sign": {"agree": 10, "disagree": 0}, "on_each_pair's_order": {"agree": 44, "disagree": 0, "too_close_to_tell": 1}, "mean_difference": 0.72, "mean_absolute_difference_as_percent_of_the_mean_size": 1.9, "mean_absolute_difference_in_changes_between_members_as_percent_of_their_mean_size": 6.7}, "PBEsol against r²SCAN": {"on_each_member's_sign": {"agree": 8, "disagree": 0}, "on_each_pair's_order": {"agree": 26, "disagree": 0, "too_close_to_tell": 2}, "mean_difference": -0.737, "mean_absolute_difference_as_percent_of_the_mean_size": 3.7, "mean_absolute_difference_in_changes_between_members_as_percent_of_their_mean_size": 11.6}}}, {"quantity": "the guest's mean stiffness against being moved alone, as a change in per cent from that of the atom that it replaces", "methods_and_checks": ["Each value is from VASP's force constants in that method, our T-matrix for one defect, and phono3py's Boltzmann equation, with our own sum over the three lowest branches. HSE06 and PBEsol take part of their force constants from r²SCAN, so the three aren't independent. Scattering by free carriers is left out, and for dopants that give them the measured added resistivity is typically four times r²SCAN's. For other impurities r²SCAN's is typically off by a factor of 1.6, either way. Both missed our pass mark of 1.5."], "members": [{"member": "B", "r²SCAN": -10.0, "HSE06": -8.0, "PBEsol": -5.0}, {"member": "Al", "r²SCAN": -13.0, "HSE06": -15.0, "PBEsol": -13.0}, {"member": "V", "r²SCAN": -7.0, "HSE06": -10.0, "PBEsol": -4.0}, {"member": "Fe", "r²SCAN": -24.0, "HSE06": -28.0, "PBEsol": -20.0}, {"member": "Ga", "r²SCAN": -17.0, "HSE06": -18.0, "PBEsol": -16.0}, {"member": "Nb", "r²SCAN": 8.0, "HSE06": 4.0, "PBEsol": 10.0}, {"member": "In", "r²SCAN": -17.0, "HSE06": -18.0, "PBEsol": -17.0}, {"member": "Er", "note": "It's rough in r²SCAN, for a reason that its own record gives. In r²SCAN the guest has moved 0.8 Å off the site of the Si that it replaces, so it isn't a plain substitution.", "r²SCAN": -44.0}, {"member": "W", "note": "It's rough in r²SCAN and HSE06, for a reason that its own record gives.", "r²SCAN": 39.0, "HSE06": 42.0}, {"member": "Re", "r²SCAN": 63.0, "HSE06": 60.0, "PBEsol": 68.0}, {"member": "Au", "note": "It's rough in r²SCAN and HSE06, for a reason that its own record gives.", "r²SCAN": -25.0, "HSE06": -25.0}], "agreement": {"margin": 2.0, "all methods": {"on_each_member's_sign": {"agree": 10, "disagree": 0}, "on_each_pair's_order": {"agree": 42, "disagree": 0, "too_close_to_tell": 3}}, "HSE06 against r²SCAN": {"on_each_member's_sign": {"agree": 10, "disagree": 0}, "on_each_pair's_order": {"agree": 42, "disagree": 0, "too_close_to_tell": 3}, "mean_difference": -1.3, "mean_absolute_difference_as_percent_of_the_mean_size": 10.3, "mean_absolute_difference_in_changes_between_members_as_percent_of_their_mean_size": 9.1}, "PBEsol against r²SCAN": {"on_each_member's_sign": {"agree": 8, "disagree": 0}, "on_each_pair's_order": {"agree": 26, "disagree": 0, "too_close_to_tell": 2}, "mean_difference": 2.5, "mean_absolute_difference_as_percent_of_the_mean_size": 12.6, "mean_absolute_difference_in_changes_between_members_as_percent_of_their_mean_size": 9.1}}}]}